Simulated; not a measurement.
{"formula": "La3NSe3", "space_group": "C2/m", "property": "relaxed structure and formation energy", "method": {"name": "r²SCAN+rVV10", "program": "dft"}, "notes": ["A learned potential took the relaxation's first steps, and DFT finished it. No distortion of lower symmetry was looked for, except any that an order of spins or orbitals brings, so the crystal may be unstable against one.", "The hull is built from a list of measured and predicted phases of these elements, in the same method. Most of those were relaxed by a learned potential and then loosely by DFT, which in a few left the potential's cell as it was.", "A label such as La1 counts that element's sites, in the structure's order.", "The formation energy is relative to double hcp La, N₂ molecules and trigonal Se.", "The gap in r²SCAN+rVV10 is typically 20 to 30% too narrow, by our tests."], "structure": {"cell": {"a": 8.325, "b": 12.501, "c": 7.45, "beta": 100.78}, "sites": [["La", "4i", 0.1043, 0, 0.3189], ["La", "8j", 0.1936, 0.3507, 0.2241], ["N", "4i", 0.179, 0, 0.6478], ["Se", "4g", 0, 0.1651, 0], ["Se", "4h", 0, 0.2426, 0.5], ["Se", "4i", 0.3933, 0, 0.1544]], "relaxed_in": "r²SCAN+rVV10", "before_relaxation": {"source": "a calculated one from the Alexandria database", "space_group": "C2/m", "cell": {"a": 8.363, "b": 12.618, "c": 7.478, "beta": 100.88}, "sites": [["La", "4i", 0.1029, 0, 0.3178], ["La", "8j", 0.1934, 0.3516, 0.2247], ["N", "4i", 0.1788, 0, 0.6473], ["Se", "4g", 0, 0.1659, 0], ["Se", "4h", 0, 0.242, 0.5], ["Se", "4i", 0.3923, 0, 0.1525]]}}, "values": {"formation_energy_eV_per_atom": -2.176, "energy_above_hull_meV_per_atom": 65, "cohesive_energy_eV_per_atom": 5.83, "band_gap_eV": 1.77, "gap_is_direct": false, "least_direct_gap_eV": 1.88, "density_g_per_cm3": 5.82, "volume_Å3_per_atom": 27.2, "magnetic_order": "none", "dimensions_of_bonding": 3, "is_polar": false, "nearest_neighbours_Å": {"La–N": 2.27, "La–Se": 2.9}, "neighbours": {"La1": "2 N at 2.41 and 2.42 Å (88° apart), 5 Se (1 at 2.90, 2 at 3.14 and 2 at 3.49 Å) and 1 La at 3.47 Å", "La2": "1 N at 2.27 Å and 6 Se at 3.08 to 3.35 Å", "N": "4 La (2 at 2.27, 1 at 2.41 and 1 at 2.42 Å)", "Se1": "6 La (2 at 3.12, 2 at 3.14 and 2 at 3.31 Å)", "Se2": "6 La (2 at 3.14, 2 at 3.18 and 2 at 3.49 Å)", "Se3": "5 La (1 at 2.90, 2 at 3.08 and 2 at 3.35 Å)"}, "lowest_mixture_of_other_formulas": [{"formula": "La4N2Se3", "space_group": "C2/c", "share_of_atoms": 0.643, "formation_energy_eV_per_atom": -2.159, "structure_is_from": "the Materials Project"}, {"formula": "La2Se3", "space_group": "Pnma", "share_of_atoms": 0.357, "formation_energy_eV_per_atom": -2.356, "structure_is_by_analogy": true}], "energy_above_that_mixture_meV_per_atom": 53}, "notes_on_the_results": {"notes": ["Through its 2 N and 5 Se, La1 shares faces with 3 La, edges with 7 La, and corners with 6 La. Through its 1 N and 6 Se, La2 shares faces with 3 La, edges with 8 La, and corners with 6 La.", "The crystal lies 65 meV per atom above another structure of this formula, one built by analogy with a form of Pr₃NSe₃, in space group Pnma. That structure has a formation energy of −2.241 eV per atom and 26.3 Å³ per atom, and is listed with 28 atoms in its primitive cell. On its own mesh of k-points, that structure's gap is 1.5 eV in r²SCAN+rVV10.", "No moments survive from a start with parallel spins.", "The band gap is indirect, from the zone-boundary point k = (0, 0, 0.5) to a point near k = (0, 0.87, 0). The least direct gap lies at a point near k = (0.2, 1, 0). Here k is in the reciprocal axes of the conventional cell."], "on_the_method": {"known_error": "On compounds with a large volume per atom in our tests, it missed measured formation enthalpies by 0.06 eV per atom and volumes by 1.7% on average. Its competing phases and elements may have used any of our builds. Put on one zero, their energies agreed within 0.13 meV per atom in nine of ten, but about one magnetic run in fifty ended in another state."}}, "run_times": {"relaxation_and_ground_state": ["The learned potential PET-MAD, first guess at the structure, which DFT may not use (14 atoms): 19 s on 4 vCPUs (AMD EPYC).", "r²SCAN+rVV10 single point (14 atoms, 3×3×3 k-mesh, spin-polarised): 23 s on 4 vCPUs (AMD EPYC).", "r²SCAN+rVV10 single point (14 atoms, 5×5×5 k-mesh): 12 s on 16 vCPUs (AMD EPYC).", "r²SCAN+rVV10 relaxation (14 atoms, 3×3×3 k-mesh, 7 steps): 9 s on 16 vCPUs (AMD EPYC).", "r²SCAN+rVV10 single point with band energies, 2 runs (14 atoms, 3×3×3 k-mesh): 11 s (bands at 38 k-points) and 16 s (bands at 77 k-points) on 16 vCPUs (AMD EPYC).", "r²SCAN+rVV10 single point with band energies (14 atoms, 3×3×3 k-mesh, bands at 10 k-points): 22 s on 4 vCPUs (AMD EPYC).", "Together these used 17 vCPU-minutes."]}}